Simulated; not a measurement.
{"formula": "YAg8Ga4", "space_group": "I4/mmm", "property": "plasma frequency and Fermi velocity", "method": {"name": "r²SCAN", "program": "The DFT code and BoltzTraP2 26.3.1", "known_error": "In our tests on 28 metals, its plasma frequencies missed the measured ones by 13% in the median and were mostly too high, most of all in the magnets Fe and FeSn, at 1.7 and 2.6 times the measured."}, "notes": ["BoltzTraP2 interpolated the bands from 1570 irreducible k-points. The sums over the Fermi surface are at 300 K, without spin–orbit coupling. The plasma frequency is Drude's, unscreened. All electrons are taken to have one mean free path λ, which isn't calculated. Correlations that make electrons heavier are left out."], "structure": {"cell": {"a": 9.298, "c": 5.293}, "sites": [["Y", "2a", 0, 0, 0], ["Ag", "8i", 0.3474, 0, 0], ["Ag", "8j", 0.2845, 0.5, 0], ["Ga", "8f", 0.25, 0.25, 0.25]], "relaxed_in": "r²SCAN", "starting_structure": "a calculated one from the Alexandria database"}, "values": {"plasma_frequency_eV": 4.95, "rms_fermi_velocity_1e5_m_per_s": 7.37, "resistivity_times_mean_free_path_1e-16_ohm_m2": 15.7, "lowest_plasma_frequency_eV": 4.54, "highest_plasma_frequency_eV": 5.67, "resistivity_times_mean_free_path_along_best_axis_1e-16_ohm_m2": 12.8, "resistivity_times_mean_free_path_along_worst_axis_1e-16_ohm_m2": 17.8}, "ground_state": {"method": "r²SCAN", "program": "dft", "energy_above_hull_meV_per_atom": 49, "magnetic_order": "none"}, "notes_on_the_results": {"notes": ["The plasma frequency is 4.54 eV in the ab plane and 5.67 along c, with a root mean square of 4.95. On their own k-mesh, these sums have 0.30 states per eV and atom at the Fermi level.", "The resistivity times λ is 17.8 × 10⁻¹⁶ Ω m² in the ab plane and 12.8 along c, with a harmonic mean of 15.7."]}, "run_times": {"this_property": ["r²SCAN single point with band energies (13 atoms, 180 k-points, bands at 42 k-points): 24 s on 4 vCPUs (Intel Xeon).", "r²SCAN single point with band energies, 9 runs (13 atoms, 180 k-points): from 6 s (bands at 110 k-points) to 56 s (bands at 785 k-points) on 16 vCPUs, summing to 4.4 min.", "BoltzTraP2, band interpolation and Boltzmann transport, 5 runs (13 atoms, 7 bands): from 7 s (42 irreducible k-points) to 30 s (1,570 irreducible k-points) on 4 vCPUs (AMD EPYC), summing to 67 s.", "Together these used 76 vCPU-minutes."]}}